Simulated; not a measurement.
{"formula": "Na2Sb4O7", "space_group": "C2/c", "property": "point defect", "of": {"defect": "C on O's site", "site": ["O", "8f", 0.2067, 0.3158, 0.0422]}, "method": {"name": "r²SCAN supercell at one k-point, searched from several starting structures in PBEsol, corrected for its size, and set against HSE06's band edges", "program": "VASP 6.6.1, with our DFT code for the band edges and the permittivity, and pydefect 0.10.1 for the correction", "known_error": "Twenty-four acceptors' levels were 0.26 eV from measured ones on average, and mostly too deep; formation energies were 0.5 eV off for Schottky and Frenkel pairs, nearly all in halides, and a like calculation of neutral oxygen vacancies was 0.8 eV off."}, "notes": ["The remaining notes are on the crystal's structure and ground state.", "The gap in r²SCAN is typically 20 to 30% too narrow, by our tests."], "caution": "Some of these results are doubtful; see the notes after them.", "structure": {"cell": {"a": 11.259, "b": 16.712, "c": 5.688, "beta": 117}, "sites": [["Na", "8f", 0.0801, 0.0931, 0.0731], ["Sb", "8f", 0.1421, 0.2453, 0.682], ["Sb", "8f", 0.214, 0.4318, 0.2758], ["O", "4e", 0, 0.8044, 0.25], ["O", "8f", 0.1357, 0.1357, 0.4932], ["O", "8f", 0.2067, 0.3158, 0.0422], ["O", "8f", 0.1935, 0.0131, 0.8996]], "relaxed_in": "r²SCAN", "starting_structure": "a measured one from the Crystallography Open Database"}, "values": {"stable_charges": null, "transition_levels": null, "formation_energy_with_fermi_level_at_valence_band_top_eV": null, "formation_energy_with_fermi_level_in_mid_gap_eV": null}, "ground_state": {"method": "r²SCAN", "program": "our DFT code", "energy_above_hull_meV_per_atom": 0, "magnetic_order": "none"}, "notes_on_the_results": {"notes": ["Charges from +4 to −2 were calculated, in a supercell of 52 atoms whose images lie 10.2 Å apart. There, at one mean-value k-point, away from Γ, VASP relaxed 27 defect structures with PBEsol, and then, with r²SCAN, the best at each charge that the defect held. A relaxation stops, often at its first step in the second functional, once it is predicted to gain under 4 meV more in the first or 8 meV in the second, and that gain is counted. One that runs out of steps may have up to 50 meV left. The size correction (after Kumagai and Oba) uses a static permittivity of 9 to 22 by axis. Of three sites it is on the one that is lowest at a charge of −2, by 0.52 and 0.83 eV in PBEsol. Its other charges were started only there, and on another site its levels may differ. Of the four sites that O has, only three were calculated.", "The band edges are HSE06's, by our DFT code, 4.0 eV apart. Aligned by the mean electrostatic potential, HSE06's valence-band top lies 0.45 eV below r²SCAN's, and its conduction-band bottom 0.24 eV above r²SCAN's, whose gap is 3.35 eV with the supercell's settings. These values leave out spin–orbit coupling, which hardly changes the ground state's gap. Unless it is said below, a deep level stays put while those edges move, so its depth changes by that edge's shift.", "The defect's levels aren't settled, since at a charge of +4 the whole cell rearranged. Started from the same rearrangement, the perfect supercell gains nothing that matters in PBEsol, so the rearrangement is the defect's own, and reaches too far for this cell.", "The study goes on without counting those runs of the defect, so none of the numbers below is settled. As the Fermi level rises through the gap, the defect's charge goes from +3 to +2, then +1, then −2. (+3/+2) lies 0.46 eV above the valence-band top and 3.58 eV below the conduction-band bottom. (+2/+1) lies 1.66 eV above the valence-band top and 2.38 eV below the conduction-band bottom. (+1/−2) lies 2.35 eV above the valence-band top and 1.69 eV below the conduction-band bottom. It takes more than one electron at once, but there the charge 0 lies 0.05 eV higher and −1 lies 0.05 eV higher, so near that a negative U isn't shown.", "At a charge of −2, it has 3 Sb at 2.07 to 2.11 Å, where O had 3 Sb at 1.99 to 2.33 Å. At a charge of +1, with one unpaired electron and 77% of the atoms' spin on one C and one O, it has 1 O at 1.31 Å and 2 Sb at 2.11 to 2.15 Å, where O had 3 Sb at 1.99 to 2.33 Å (of which 1 Sb is now 4.09 Å away), and lies 1.8 Å off the site, and one O atom has moved 1.1 Å off its site. At a charge of +2, it has 1 O at 1.22 Å and 1 Sb at 2.30 Å, where O had 3 Sb at 1.99 to 2.33 Å (of which 2 Sb are now 2.22 to 4.26 Å away), and lies 1.9 Å off the site, and one O atom has moved 0.9 Å away from the defect's site. At a charge of +3, with one unpaired electron and 72% of the atoms' spin on one Sb, one O and one C, it has 1 O at 1.17 Å, where O had 3 Sb at 1.99 to 2.33 Å (of which 3 Sb are now 2.52 to 4.20 Å away), and lies 2.1 Å off the site, and one Sb atom has moved 1.6 Å away from the defect's site.", "Formation energy, not settled: 4.19 eV with the Fermi level in mid-gap (0.05 eV at the valence-band top and 1.13 eV at the conduction-band bottom), under the conditions of growth that favour the defect most, with chemical potentials, counted from the elements at 0 K, of −0.27 eV for C and −2.35 eV for O, in equilibrium with elemental Sb, solid NaSb₅O₈ from the Materials Project and solid Na₂CO₃ from the Materials Project.", "At a charge of −2 the defect can capture a hole from the valence-band top, which frees 2.30 eV. Its luminescence isn't settled, since its levels aren't, so these numbers are only for information. The atoms then move, by 3.0 amu^½ Å in mass-weighted distance, and give 0.81 eV to phonons, so the emission peaks at 1.48 eV. Of that relaxation, 0.39 eV is the correction for the cell's size, mostly for the ions' polarisation beyond it. The motion and its forces are only those within the cell. By the forces that set off that motion, the phonons' mean energy is 44 meV, and so the Huang–Rhys factor is 18. That makes the band 0.45 eV wide at half its height in the cold, and 0.54 eV at 300 K. The two states' parabolas cross 0.68 eV up, which is the classical barrier to capture without light. Any error in HSE06's gap passes into these energies. This capture is at the level (−1/−2), 2.30 eV above the valence-band top and 1.74 eV below the conduction-band bottom. That isn't among the levels above, since the state at a charge of −1 misses being stable by 0.05 eV where it comes nearest. In that state, with one unpaired electron and 70% of the atoms' spin on one C, it has 3 Sb at 2.14 to 2.21 Å, where O had 3 Sb at 1.99 to 2.33 Å.", "At a charge of +4 and −2 at least one starting structure didn't settle, or rearranged the whole cell, and is left out.", "These further numbers aren't settled. Another state at a charge of +4 isn't counted, since the whole cell rearranged. If it is counted, then by r²SCAN's own states, at +4, +3, +2, +1, 0, −1 and −2, (+4/+2) lies 0.87 eV above the valence-band top.", "At a charge of +3 it has moved so far that it is really an interstitial beside a vacancy. Only the nearest neighbours are listed, so longer bonds may be left out."]}, "run_times": {"this_property": ["Our DFT code, r²SCAN single point (26 atoms, 24 k-points): 17 s on 4 vCPUs (Intel Xeon).", "Our DFT code, HSE06 single point with band energies (26 atoms, 18 k-points, bands at 3 k-points): 2.5 min on 16 vCPUs (Intel Xeon).", "Our DFT code, r²SCAN single point with band energies (26 atoms, 45 k-points, bands at 4 k-points): 13 s on 16 vCPUs (Intel Xeon).", "Our DFT code, r²SCAN DFPT Γ-point phonons, permittivity and Born charges with their ground state (26 atoms, 24 k-points, further k-points of its own for the field's response): 2.4 min on 16 vCPUs (Intel Xeon).", "pydefect, finite-size charge corrections, 32 runs: 1 to 3 s each on 4 vCPUs (AMD EPYC), summing to 65 s.", "Its runs, timed or not, include those on the perfect crystal, and any on an element, but not those behind its hull of competing phases."]}}